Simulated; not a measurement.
{"formula": "V5NiRh4", "space_group": "Pmmm", "property": "electric field gradients and quadrupole couplings", "method": {"name": "r²SCAN", "program": "our DFT code", "known_error": "In our tests on 74 crystals, none a known magnet or with a U, 83 quadrupole couplings lay typically 10% from the measured ones, but small ones can be far off, and in four salts with nearly degenerate d orbitals Fe's Mössbauer splittings were mostly 1.6 to 3 times too large."}, "notes": ["The gradients are for atoms at rest. Vzz is the tensor's principal value of largest size. A coupling is the size of eQVzz/h, for the isotope's tabulated quadrupole moment Q (Stone, IAEA, INDC(NDS)-0833, 2021). A site's number counts its element's sites in the structure's order.", "The gradient at Ni is less sure than the known error says. In our repeats of gradients over 0.3 × 10²¹ V/m² that passed our other checks, our DFT code's and VASP's sizes differed by over a quarter at 17 of 48 sites of Ni and 12 of 44 of Ir, against 4% of all others.", "The gradients are those of the magnetic state, whose order, uneven filling of the orbitals or slight distortion can give a site a gradient or an asymmetry that the structure's symmetry forbids. Where it makes a site's atoms differ, the largest is given. An NQR line leaves out the hyperfine field of that order, which would split it.", "The remaining notes are on the crystal's structure and ground state.", "r²SCAN can give a metal moments that are too large, or that the real one lacks, and can choose the wrong order."], "caution": "Some of these results are doubtful; see the notes after them.", "structure": {"cell": {"a": 2.722, "b": 3.613, "c": 13.402}, "sites": [["V", "1a", 0, 0, 0], ["V", "2q", 0, 0, 0.204], ["V", "2q", 0, 0, 0.4059], ["Ni", "1h", 0.5, 0.5, 0.5], ["Rh", "2t", 0.5, 0.5, 0.1022], ["Rh", "2t", 0.5, 0.5, 0.3068]], "relaxed_in": "r²SCAN", "starting_structure": "a calculated one from the Alexandria database"}, "values": {"sites": {"V1": {"Vzz_1e21_V_per_m2": -0.92, "asymmetry": 0.83, "Vzz_axis": "along c (towards a neighbouring V)", "isotope": "51V", "quadrupole_coupling_size_MHz": 1.15, "highest_NQR_line_MHz": 0.229}, "V2": {"Vzz_1e21_V_per_m2": -1.43, "asymmetry": 0.4, "Vzz_axis": "along a (towards a neighbouring V)", "isotope": "51V", "quadrupole_coupling_size_MHz": 1.8, "highest_NQR_line_MHz": 0.378}, "V3": {"Vzz_1e21_V_per_m2": -1.18, "asymmetry": 0.09, "Vzz_axis": "along c (towards a neighbouring V)", "isotope": "51V", "quadrupole_coupling_size_MHz": 1.48, "highest_NQR_line_MHz": 0.317}, "Ni": {"Vzz_1e21_V_per_m2": -1.14, "asymmetry": 0.36, "isotope": "61Ni", "quadrupole_coupling_size_MHz": 4.48, "highest_NQR_line_MHz": 2.29}, "Rh1": {"Vzz_1e21_V_per_m2": 3.58, "asymmetry": 0.28}, "Rh2": {"Vzz_1e21_V_per_m2": 4.18, "asymmetry": 0.22}}}, "ground_state": {"method": "r²SCAN", "program": "our DFT code", "energy_above_hull_meV_per_atom": 48, "magnetic_order": "antiferromagnetic"}, "notes_on_the_results": {"notes": ["By Löwdin's projections, V1's d orbitals hold 3.83 electrons, and dxy + dx²−y² − (dxz + dyz)/2 − dz² is −0.09, with z along the axis of Vzz; V2's d orbitals hold 3.85 electrons, and dxy + dx²−y² − (dxz + dyz)/2 − dz² is −0.13, with z along the axis of Vzz; V3's d orbitals hold 3.91 electrons, and dxy + dx²−y² − (dxz + dyz)/2 − dz² is −0.21, with z along the axis of Vzz. These counts move charge from anions to cations, so they compare only between sites with like neighbours, and to about 0.03 electron. A positive imbalance makes Vzz more positive, but uneven p orbitals, which aren't counted, often outweigh it.", "At Ni, Rh1 and Rh2, a coarser mesh of k-points may change the gradient by up to a quarter, or by 0.04 × 10²¹ V/m² where it is small.", "Where the asymmetry is near 1, Vzz's sign and axis say little."]}, "run_times": {"this_property": ["Our DFT code, r²SCAN single point with electric field gradients, 2 runs (20 atoms, spin-polarised): 87 s (360 k-points) and 2.2 min (702 k-points) on 16 vCPUs (AMD EPYC).", "Our DFT code, r²SCAN single point (20 atoms, 360 k-points, spin-polarised): 1.7 min on 16 vCPUs (AMD EPYC).", "Together these used 86 vCPU-minutes."]}}